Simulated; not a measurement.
{"formula": "DyCuGe", "space_group": "P6_3mc", "property": "relaxed structure and ground state", "method": {"name": "rVV10", "program": "VASP 6.6.1", "in_general": "The crystal is relaxed with density functional theory in VASP, a plane-wave PAW code, using rVV10, a nonlocal van der Waals functional, with spin. DFT starts from a learned potential's guess (PET-MAD or PET-OMat) where that lies near the starting structure, and from the starting structure too where the guess goes far. A few collinear magnetic orders are tried wherever a moment survives, and the relaxation keeps the starting symmetry unless such an order lowers it. All this is at 0 K, for perfectly ordered crystals, without zero-point energy, spin–orbit coupling or a Hubbard U. VASP gives the energies, forces and stresses, and our own optimiser moves the atoms and the cell, with the stress corrected for the finite cutoff.", "caveats": ["Holding 4f in the core can leave false steps in formation energy against La and Lu, which keep it in the valence. We haven't measured them in rVV10. A frozen 4f shell overstates the lanthanides' contraction. In our r²SCAN tests against measured cells, insulators' volumes were typically 2% too large with Pr or Nd and 1 to 2% too small with Dy to Tm, against 0.5% too large with Y, La or Lu.", "Our PAW files hold the 4f electrons of Dy in the core, as those of a trivalent ion, so its 4f moments and levels are left out unless a method treats that shell by name."]}, "notes": ["Dy is calculated as trivalent, with its 4f electrons held in the core, so their moment and levels are left out.", "Holding 4f in the core can leave false steps in formation energy against La and Lu, which keep it in the valence. We haven't measured them in rVV10. A frozen 4f shell overstates the lanthanides' contraction. In our r²SCAN tests against measured cells, insulators' volumes were typically 2% too large with Pr or Nd and 1 to 2% too small with Dy to Tm, against 0.5% too large with Y, La or Lu."], "values": {"volume_Å3_per_atom": 19.32, "density_g_per_cm3": 8.56, "formation_energy_eV_per_atom": -0.647, "band_gap_eV": 0.0, "magnetic_order_without_4f_moments": "none"}, "structure": {"cell": {"a": 4.294, "c": 7.258}, "sites": [["Dy", "2a", 0, 0, 0], ["Cu", "2b", "1/3", "2/3", 0.2168], ["Ge", "2b", "1/3", "2/3", 0.7748]], "relaxed_in": "rVV10", "starting_structure": "a calculated one from the Materials Project", "before_relaxation": {"space_group": "P6_3mc", "cell": {"a": 4.232, "c": 7.203}, "sites": [["Dy", "2a", 0, 0, 0], ["Cu", "2b", "1/3", "2/3", 0.2139], ["Ge", "2b", "1/3", "2/3", 0.7758]]}}, "notes_on_the_results": {"notes": ["Relaxed DyCuGe: space group P6_3mc, 6 atoms in the primitive cell, 19.32 Å³ per atom, 8.56 g/cm³", "Neighbours: Dy has 6 Cu (3 at 2.94 and 3 at 3.22 Å), 6 Ge (3 at 2.97 and 3 at 3.18 Å) and 2 Dy at 3.63 Å. Cu has 4 Ge (3 at 2.51 and 1 at 3.21 Å) and 6 Dy (3 at 2.94 and 3 at 3.22 Å). Ge has 4 Cu (3 at 2.51 and 1 at 3.21 Å) and 6 Dy (3 at 2.97 and 3 at 3.18 Å).", "Formation energy: −0.647 eV per atom, from hcp Dy (space group P6_3/mmc), fcc Cu (space group Fm-3m) and Ge (space group Fd-3m).", "Magnetism: no moments. No lower state came from starting with parallel spins. Dy's 4f moment is left out, since its 4f electrons are held in the core.", "Band gap (rVV10): none, so it is a metal. Its electrons could fill whole bands, but these overlap the next by at least 1.04 eV. The density of states at the Fermi level, averaged over about 0.1 eV, is 0.15 per eV per atom."]}, "run_times": {"this_calculation": ["The learned potential PET-OMat, first guess at the structure, which DFT may not use (6 atoms): 9 s on 4 vCPUs (Intel Xeon).", "VASP, rVV10 single point, 4 runs (6 atoms): from 24 s (75 k-points, spin-polarised, light settings) to 61 s (486 k-points) on 16 vCPUs (Intel Xeon), summing to 2.8 min.", "The learned potential PET-OMat, finite-difference Hessian to precondition DFT's relaxation (6 atoms): 9 s on 4 vCPUs (Intel Xeon).", "VASP, rVV10 relaxation (6 atoms, 196 k-points, 3 steps): 96 s on 16 vCPUs (Intel Xeon).", "VASP, rVV10 single point with band energies (6 atoms, 486 k-points, bands at 95 k-points): 79 s on 16 vCPUs (AMD EPYC).", "Together these used 93 vCPU-minutes."]}}